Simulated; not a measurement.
{"formula": "Eu3S4", "space_group": "I-43d", "property": "magnetic moments under pressure", "method": {"name": "r²SCAN, from cells of slightly less and more volume with the shape and atoms relaxed, at 0 K", "program": "dft", "known_error": "In our tests of r²SCAN on three strongly magnetic metals, the net moment's fall with pressure was within 12% of the measured one in two of them, but three times too small in YFe₂, and in 29 crystals whose d ln m/d ln V was 1 or more, another meta-GGA found no magnetic order in half, and typically differed by a factor of two in the rest."}, "notes": ["The remaining notes are on the crystal's structure and ground state.", "r²SCAN can make the volume of a compound of divalent Eu 5% too small.", "r²SCAN can choose the wrong magnetic order in a metal."], "caution": "Some of these results are doubtful; see the notes after them.", "structure": {"cell": {"a": 8.576}, "sites": [["Eu", "12a", 0.375, 0, 0.25], ["S", "16c", 0.0724, 0.0724, 0.0724]], "relaxed_in": "r²SCAN", "starting_structure": "a measured one from the Crystallography Open Database"}, "values": {"log_moment_slope_with_log_volume": 0.08, "hydrostatic_bulk_modulus_GPa": 66.2}, "measured": ["Measured: bulk modulus 92 GPa (single crystal)."], "ground_state": {"method": "r²SCAN", "program": "dft", "energy_above_hull_meV_per_atom": 0, "magnetic_order": "ferromagnetic"}, "notes_on_the_results": {"notes": ["With 2% less and more volume (steps of 0.02 in ln V), and the shape and atoms relaxed, in the same magnetic order, the pressure changes by +1.38 and −1.27 GPa, which is a bulk modulus of 66.2 GPa.", "The integral of the spin density's size, which is 2.94 μB per atom, changes by −0.15% when squeezed and by +0.15% when stretched, so d ln m/d ln V is 0.08. The net moment doesn't change.", "Its elastic constants didn't settle whether the structure is mechanically stable, and these results are for it with its symmetry kept.", "The remaining notes are on the crystal's structure and ground state.", "Learned potentials relaxed some other structures of this formula and put them higher, and DFT didn't calculate them, so one may still be lower.", "r²SCAN puts europium's filled 4f states too high, which often closes a gap, and then makes its magnetic order unreliable. In that functional the crystal's electrons nearly fill whole bands, so the real one may well be a semiconductor."]}, "run_times": {"this_property": ["r²SCAN relaxation in a fixed cell, 3 runs (14 atoms, 7×7×7 k-mesh, spin-polarised): from 83 s (2 steps) to 1.8 min (3 steps) on 16 vCPUs (AMD EPYC), summing to 4.7 min."]}}